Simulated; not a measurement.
{"formula": "RbPb2Br5", "space_group": "I4/mcm", "property": "the gap, split-off energies, and Rashba and valley splittings of an insulator", "method": {"name": "a study of the band edges with spin–orbit coupling, starting from the crystal as relaxed in r²SCAN+rVV10", "program": "dft", "settings": {"functional": "r2SCAN"}, "run_in": "r²SCAN with spin–orbit coupling", "as_run": ["The DFT code calculated the crystal again in r²SCAN with spin–orbit coupling, self-consistently and with no atom moved."], "in_general": "The DFT code finds the band edges self-consistently with spin–orbit coupling, on the ground state's structure. A Rashba or other linear coefficient is half the slope at which the spins' branches part, from where time reversal joins them. In r²SCAN, split-off energies lie typically 5% under the measurements in Carrier and Wei (arXiv:cond-mat/0403409). One giant Rashba splitting matches Sakano's photoemission (arXiv:1205.3005). The gaps are too narrow. The DFT code gives the levels and spins. Our own scripts take their differences and slopes, and take the crystal field out of a split-off energy by Hopfield's model."}, "notes": ["The DFT code calculated the crystal again in r²SCAN with spin–orbit coupling, self-consistently and with no atom moved.", "The crystal has an inversion, which with time reversal keeps every level twofold, so no band's spins are split."], "structure": {"cell": {"a": 8.394, "c": 14.41}, "sites": [["Rb", "4a", 0, 0, 0.25], ["Pb", "8h", 0.1633, 0.6633, 0], ["Br", "4c", 0, 0, 0], ["Br", "16l", 0.1549, 0.6549, 0.3629]], "relaxed_in": "r²SCAN+rVV10", "starting_structure": "a measured one from the Crystallography Open Database"}, "values": {"band_gap_with_spin–orbit_coupling_in_r²SCAN_in_eV": 2.77, "split-off_energy_of_the_valence_edge_in_r²SCAN_in_eV": null, "spin_splitting_at_the_valence_edge_in_r²SCAN_in_meV": 0, "linear_coefficient_of_the_valence_edge's_spin_splitting_in_r²SCAN_in_eV_Å": 0, "share_of_Rashba's_pattern_in_the_valence_edge's_spins_in_r²SCAN_in_%": 0, "share_of_the_valence_edge's_spins_on_one_axis_in_r²SCAN_in_%": null, "overall_share_of_the_valence_edge's_spins_on_one_axis_in_r²SCAN_in_%": null, "split-off_energy_of_the_conduction_edge_in_r²SCAN_in_eV": null, "spin_splitting_at_the_conduction_edge_in_r²SCAN_in_meV": 0, "linear_coefficient_of_the_conduction_edge's_spin_splitting_in_r²SCAN_in_eV_Å": 0, "share_of_Rashba's_pattern_in_the_conduction_edge's_spins_in_r²SCAN_in_%": 0, "share_of_the_conduction_edge's_spins_on_one_axis_in_r²SCAN_in_%": null, "overall_share_of_the_conduction_edge's_spins_on_one_axis_in_r²SCAN_in_%": null, "valley_splitting_of_the_valence_edge_in_r²SCAN_in_meV": 0}, "notes_on_the_results": {"notes": ["Band gap with the coupling: 2.77 eV, indirect, from a point near k = (0.56, 0, 0.03) to the zone-boundary point k = (0, 0, 1), against 3.38 eV without it. Here k is in the reciprocal axes of the conventional cell.", "Without the coupling, neither edge is a threefold level that lies clear of the other bands, so no split-off energy is given."]}, "run_times": {"this_calculation": ["r²SCAN single point, 2 runs (16 atoms): 7 s (16 k-points) and 13 s (75 k-points) on 4 vCPUs (AMD EPYC).", "r²SCAN single point with band energies, 2 runs (16 atoms, 16 k-points): 7 s (bands at 31 k-points) and 9 s (bands at 38 k-points) on 16 vCPUs (AMD EPYC).", "r²SCAN single point with band energies (16 atoms, 16 k-points, bands at 26 k-points): 17 s on 4 vCPUs (AMD EPYC).", "r²SCAN+SOC single point with band energies (16 atoms, 16 k-points, with a search for the band edges over many further k-points): 31 s on 16 vCPUs (AMD EPYC).", "Together these used 15 vCPU-minutes."]}}